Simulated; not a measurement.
{"formula": "La6Ge2PTe3", "space_group": "C2/m", "property": "Bader charges", "method": {"name": "r²SCAN+rVV10, with Bader's analysis of the density", "program": "our DFT code", "known_error": "In our tests on over 100 crystals, our DFT code's and VASP's mean charges of an element differed by 0.01 e in the median, and by about 0.3 e at most, in perchlorates, where our DFT code's match a calculation with all the electrons."}, "notes": ["Sites are numbered by element in the order of the structure's list, and are given only where an element's atoms differ by 0.05 e or more.", "A Bader charge is not an oxidation state: in a salt it's usually smaller, and in an alloy it also counts how the atoms share the space.", "Our own script averages the atoms' charges, and gives any maximum of the density on a bond between two like atoms of a non-metal or metalloid to those atoms.", "Electrons between the atoms, as in an electride, count as an atom's unless the density has a maximum there.", "The values leave out spin–orbit coupling."], "values": {"mean_charges_e": {"La": 1.59, "Ge": -1.88, "P": -1.82, "Te": -1.32}, "charges_of_unlike_sites_e": {"La1": 1.58, "La2": 1.56, "La3": 1.62}, "mean_basin_volumes_Å3": {"La": 24.0, "Ge": 37.3, "P": 34.5, "Te": 42.9}}, "structure": {"cell": {"a": 19.652, "b": 4.447, "c": 9.036, "beta": 104.66}, "sites": [["La", "4i", 0.1599, 0, 0.0966], ["La", "4i", 0.1722, 0, 0.569], ["La", "4i", 0.4941, 0, 0.7673], ["Ge", "4i", 0.3348, 0, 0.6696], ["P", "2a", 0, 0, 0], ["Te", "2c", 0, 0, 0.5], ["Te", "4i", 0.3335, 0, 0.1664]], "relaxed_in": "r²SCAN+rVV10", "starting_structure": "a calculated one from the Alexandria database"}, "ground_state": {"method": "r²SCAN+rVV10", "program": "our DFT code", "energy_above_hull_meV_per_atom": 1, "magnetic_order": "none"}, "run_times": {"this_property": ["Our DFT code, r²SCAN+rVV10 single point with Bader charges (12 atoms, 270 k-points): 31 s on 16 vCPUs (AMD EPYC)."]}}